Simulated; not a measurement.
{"step": "Rh(C2H5)(PF3)2* → Rh(PF3)2* + C2H5*", "face": "RhAl(110)", "about": "Part of a network of reactions for the thermal atomic layer deposition of RhAl on itself. The slab was cut from the crystal at rev-vdW-DF2's lattice (a = 2.990 Å), and is 6.4 Å thick, with its lowest 50% of atoms held and Al and Rh outermost. In rev-vdW-DF2 it had the lowest surface energy of 8 endings of 5 low-index faces that aren't polar, each in its smallest cell, at chemical potentials midway between those of the film's equilibria with its two neighbouring solids. In rev-vdW-DF2's tests of this slab with Cl, CO and an adatom, a finer k-mesh than the energies' moved an energy of adsorption by up to 0.04 eV (2.3%), a wider cell (where the site was the same) by 0.009 eV (0.5%), and more held layers by 0.06 eV (3.7%), where the percentages are of those energies' mean size.", "method": "Plane-wave PAW DFT in our DFT code. rev-vdW-DF2 made the structures and vibrations, from starts that learned potentials proposed, and r²SCAN+rVV10, optB88-vdW and RPBE are single points on those structures. optB88-vdW is close kin to rev-vdW-DF2, so their agreement shows little, and RPBE has no dispersion, so it binds large fragments too weakly. A star marks what is adsorbed. Each fragment is alone in its cell on a clean face, where a film that grows is crowded and rough. Energies are electronic, with no zero-point energy unless they say so. The slab is Al56Rh56, with its lowest 56 atoms held, in a cell of 1.77 nm² by 25 Å, with a dipole correction. Its k-mesh is 2×2 shifted for structures and 2×2 shifted for energies, which are extrapolated from a Gaussian smearing of 0.2 eV. Each energy had a search for lower electronic states. rev-vdW-DF2's also tested for a magnet, and the other methods have spin only where it found one. Wavenumbers are with the slab held still, so by the reduced mass the stretch of a bond to one of its atoms is too low, by up to about half where that atom is much the lighter. Reactants and products are each at their lowest found, and apart, from runs that aren't among those timed here. Atoms count as bonded within 1.22 times the sum of their covalent radii plus 0.1 Å, and hollows of different stacking aren't told apart.", "search": "The learned potential PET-MAD began 18 scans and 40 guesses with the bonds half made, and refined the lowest, which it also tried at 24 other places. Another learned potential climbed from 32 copies of the lowest tops. DFT tried 1 of the lowest paths, and a lower one may exist. Moves between sites and conformers are taken to be faster than the step. One calculator jumped between all these structures, which is the likely cause of any warning on its trajectory's energy.", "known_errors": ["Against 15 barriers of small molecules on Ru, Rh, Ir and NiAl, derived from measurements (three are those of functionals that match molecular beams, one of them RPBE), the mean absolute error was 0.41 eV (46% of the mean size) in rev-vdW-DF2, 0.50 (55%) in r²SCAN+rVV10, 0.35 (39%) in optB88-vdW and 0.16 (18%) in RPBE. On average rev-vdW-DF2 put the 7 from the gas 0.56 eV (77%) too low, the 5 splittings on the surface 0.29 eV (31%) too low and the 3 recombinations 0.28 eV (22%) too high. In rev-vdW-DF2, 29 differences between them of over 0.2 eV (0.87 on average) were 58% off, and 86% had the right sign. So rev-vdW-DF2 missed our pass mark (0.2 eV and 25%, with differences under 50% off and 85% right in sign). RPBE met it. Trends between faces are barely tested. No measured case had a halogen, a precursor or a large ligand, or was on Mo or a silicide.", "In all 26 whole reactions that were checked against tabulated enthalpies (of metal halides, carbonyls and RuO₄), all four methods put the way from the gaseous precursor to the film too far uphill, by a mean 1.6 to 1.9 eV a molecule (47% to 57% of the mean size). Their spread doesn't show this error, and how it's shared among the steps is unknown.", "A random 162 steps were searched again on PET-MAD alone, about three times as hard and from another seed. In rev-vdW-DF2 its top was over 0.1 eV lower (about 14% of a typical barrier) in 24, and that much higher in 11. Only 10 of the lower ones were converged saddles that lead to the products, and those were at most 0.5 eV lower.", "As a test of the program alone, VASP made r²SCAN+rVV10 single points on the same structures for 1099 steps of smaller fragments without spin. Its barriers differed from our DFT code's by a mean 0.004 eV (0.6% of their mean size), and by at most 0.03."], "outcome": "The top is a saddle that was converged on DFT's forces, with a negative curvature along its mode. DFT relaxations from its two sides gave the structures before and after it. Those could stop at 0.05 eV/Å, so either may be a shelf and no true minimum.", "top_above_the_reactants_eV": {"rev-vdW-DF2": 0.34, "r²SCAN+rVV10": 0.31, "optB88-vdW": 0.36, "RPBE": 0.42, "range": "0.11 eV, 31% of their mean size (0.05 eV without RPBE)"}, "reaction_energy_eV": {"rev-vdW-DF2": -0.41, "r²SCAN+rVV10": -0.37, "optB88-vdW": -0.41, "RPBE": -0.58, "range": "0.21 eV, 47% of their mean size (0.04 eV without RPBE)", "signs": "agree"}, "rates": {"about": "By transition-state theory, at kT/h over the highest in free energy of the top and the two sides, with no tunnelling, diffusion or count of equivalent paths. Where two fragments meet, a constant is per site, and is to be multiplied by both coverages. The adsorbate's atoms vibrate harmonically on a rigid slab, with imaginary modes and those under 50 cm⁻¹ raised to that, which understates the entropy of what is loosely bound.", "°C": [200, 300, 400], "forward": {"rev-vdW-DF2_zero_point_change_to_the_top_eV": -0.06, "rev-vdW-DF2_prefactor_over_the_top_at_300_°C_per_s": "4.3e+12", "log10_rate_constant_per_s": {"rev-vdW-DF2": [9.6, 10.1, 10.5], "r²SCAN+rVV10": [9.9, 10.4, 10.8], "optB88-vdW": [9.4, 10.0, 10.4], "RPBE": [8.7, 9.4, 9.9], "range": [1.2, 1.0, 0.9], "range_without_RPBE": [0.5, 0.4, 0.4]}}, "backward": {"rev-vdW-DF2_zero_point_change_to_the_top_eV": -0.07, "rev-vdW-DF2_prefactor_over_the_top_at_300_°C_per_s": "8.7e+11", "log10_rate_constant_per_s": {"rev-vdW-DF2": [4.6, 5.9, 6.8], "r²SCAN+rVV10": [5.4, 6.6, 7.4], "optB88-vdW": [4.4, 5.7, 6.7], "RPBE": [1.9, 3.7, 4.9], "range": [3.5, 2.9, 2.5], "range_without_RPBE": [1.0, 0.9, 0.7]}}}, "in_rev-vdW-DF2": {"apart": {"Rh(C2H5)(PF3)2*": "Rh to 2 Al and 2 Rh", "Rh(PF3)2*": "Rh to 2 Al and 2 Rh", "C2H5*": "C to 1 Rh"}, "along_the_path": {"before": {"eV_against_the_top_on_the_structures_mesh": -0.34, "parting_Rh1–C2_Å": 2.22, "bonded": "Rh to 2 Al and 2 Rh"}, "top": {"eV_against_the_top_on_the_structures_mesh": 0.0, "parting_Rh1–C2_Å": 2.4, "bonded": "Rh to 2 Al and 2 Rh; C to 1 Al; H to 1 Rh"}, "after": {"eV_against_the_top_on_the_structures_mesh": -0.72, "parting_Rh1–C2_Å": 4.78, "bonded": "Rh to 2 Al and 2 Rh; C to 1 Al and 1 Rh"}}, "at_the_top": {"bonds_to_the_slab_Å": {"Rh1–Al(s)": [2.41, 2.44], "Rh1–Rh(s)": [2.86, 2.98], "C2–Al(s)": [2.4], "H4–Rh(s)": [1.95]}, "own_bonds_Å": {"Rh1–C2": 2.4, "C2–H4": 1.15, "C2–C5": 1.52, "Rh1–P10": 2.2, "F9–P10": 1.59, "P10–F11": 1.59, "P10–F12": 1.6, "Rh1–P14": 2.19, "F13–P14": 1.59, "P14–F15": 1.59, "P14–F16": 1.59}, "bader_charge_e": -1.28, "bader_charges_e": {"Rh1": -0.79, "C2": -0.39, "C5": 0.02, "F9": -0.79, "P10": 2.34, "F11": -0.81, "F12": -0.82, "F13": -0.81, "P14": 2.35, "F15": -0.81, "F16": -0.79}, "work_function_eV": {"clean": 5.02, "with_it": 5.17}, "d_band_centre_of_the_bonded_atoms_when_clean_eV": -1.62, "largest_move_of_a_slab_atom_Å": 0.12, "wavenumbers_cm-1": "145i 26 34 36 39 46 69 75 86 105 125 163 170 173 194 197 221 231 262 274 306 326 339 349 362 438 479 490 752 771 773 782 791 821 854 955 978 1109 1140 1326 1354 1415 1424 2383 2841 2932 2985 3000", "structure_Å": "Rh1 0.00 0.00 1.83; C2 -1.36 -1.94 2.21; H3 -0.55 -2.15 2.92; H4 -1.41 -3.00 1.76; C5 -2.68 -1.65 2.93; H6 -2.50 -0.99 3.78; H7 -3.42 -1.14 2.29; H8 -3.15 -2.58 3.30; F9 1.78 -0.04 4.55; P10 1.76 -0.51 3.03; F11 2.12 -2.04 3.32; F12 3.25 -0.04 2.70; F13 -2.54 1.84 3.02; P14 -0.97 1.56 3.03; F15 -0.48 3.07 3.03; F16 -0.86 1.34 4.60; Al(s) 1.17 0.99 -0.04; Al(s) -1.43 -0.87 0.05; Rh(s) -1.36 1.79 -0.13; Rh(s) 1.15 -1.70 -0.16; Rh(s) -1.31 -3.44 -0.13"}}, "notes": ["Whatever has over nine atoms other than H is in a wider cell than the rest. Each energy is taken against its own cell's clean slab."], "run_times": ["a search for a fragment's poses with the learned potential PET-MAD (128 atoms): 1,557 s on 16 vCPUs (Intel Xeon).", "a search for a step's saddles with the learned potential PET-MAD (128 atoms): 1,569 s on 16 vCPUs (AMD EPYC).", "rev-vdW-DF2 search for a saddle and its ends in our DFT code, with the learned potential PET-MAD choosing the steps (128 atoms): 1,835 s on 16 vCPUs (AMD EPYC).", "rev-vdW-DF2 relaxation of a slab in our DFT code (112 atoms): 67 s on 16 vCPUs (AMD EPYC).", "rev-vdW-DF2 single point on a slab in our DFT code, with a search for lower electronic states, 3 runs (112 to 128 atoms): 44 to 830 s each on 16 vCPUs (AMD EPYC, Intel Xeon).", "r²SCAN+rVV10 single point on a slab in our DFT code, with a search for lower electronic states, 2 runs (112 to 128 atoms): 207 to 690 s each on 16 vCPUs (AMD EPYC, Intel Xeon).", "optB88-vdW single point on a slab in our DFT code, with a search for lower electronic states, 2 runs (112 to 128 atoms): 53 to 58 s each on 16 vCPUs (AMD EPYC).", "RPBE single point on a slab in our DFT code, with a search for lower electronic states, 2 runs (112 to 128 atoms): 45 to 56 s each on 16 vCPUs (AMD EPYC).", "searches for saddles and their ends with a learned potential, and not DFT (128 atoms): 13 s on one shared H100.", "rev-vdW-DF2 force constants of an adsorbate by finite differences in our DFT code, 3 runs (128 atoms): 888 to 3,344 s each on 16 vCPUs (AMD EPYC, Intel Xeon)."]}